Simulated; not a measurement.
{"formula": "Pt5Ag6", "space_group": "C2/m", "property": "optical response and colour of a metal", "method": {"name": "r²SCAN", "program": "dft", "known_error": "In our tests on 21 metals, its reflectance near 633 nm missed the measured one by 4 percentage points in the median, but by 19 to 28 in copper, TiN and AuAl₂, and in an earlier test by 38 in VN."}, "notes": ["The spectrum is that of independent particles, without local fields or spin–orbit coupling. The free electrons' damping isn't calculated, but taken as 0.1 eV. The transitions between bands are smeared by 0.1 eV, and their lifetimes, which would smooth peaks and dips, are left out.", "A reflectance is a flat surface's at normal incidence, and the colour is that of its mirror reflection in daylight. They and ε are means over polarisations. The film is free-standing and has that mean ε, and the sunlight is AM1.5G. The sphere is far smaller than the wavelength, and a value for a range is a mean over photon energy.", "r²SCAN puts the filled d bands of Ag too high, so any transitions from them begin too low, in a true metal by some tenths of an eV.", "The lowest plasmon is taken as the first energy at which ε₁ rises through zero with an ε₂ under 2, or under 5 if that zero is sharp. The strongest peak of energy loss can lie far higher. Over 8 eV ε₁ often grazes zero, so the plasmon can be many eV wide, and another zero could have counted. Its energy hasn't been tested against measurement."], "structure": {"cell": {"a": 18.982, "b": 2.793, "c": 6.95, "beta": 104.02}, "sites": [["Pt", "2a", 0, 0, 0], ["Pt", "4i", 0.2705, 0, 0.173], ["Pt", "4i", 0.46, 0, 0.6521], ["Ag", "4i", 0.0929, 0, 0.718], ["Ag", "4i", 0.1817, 0, 0.4584], ["Ag", "4i", 0.3644, 0, 0.9091]], "relaxed_in": "r²SCAN", "starting_structure": "a calculated one from the Alexandria database"}, "values": {"unscreened_plasma_energy_of_free_electrons_eV": 5.21, "least_unscreened_plasma_energy_over_polarisations_eV": 4.18, "polarisation_of_plasmon_and_onset": "in the direction in which the crystal conducts best", "lowest_plasmon_eV": 22.47, "interband_onset_eV": null, "reflectance_percent": {"450 nm": 55, "550 nm": 60, "633 nm": 63, "650 nm": 64}, "permittivity_at_633_nm": {"ε1": -8.6, "ε2": 19}, "interband_ε2": {"0.5 eV": 56, "0.75 eV": 42, "1 eV": 36, "1.25 eV": 33, "1.5 eV": 26, "2 eV": 18, "3 eV": 11, "5 eV": 4.8}, "plasmonic_quality_−ε1/ε2_at_633_nm": 0.46, "colour_CIELAB": {"L*": 82, "a*": 1, "b*": 5, "C*": 5}, "sunlight_absorbed_by_an_opaque_piece_percent": 34, "daylight_through_a_10_nm_film_percent": 26, "width_of_hyperbolic_range_eV": 0.0, "absorption_of_a_small_sphere_in_water_um2_per_um3": {"400 to 700 nm": 18, "700 to 1350 nm": 4.5}, "mean_interband_ε2_from_800_to_2500_nm": 37}, "ground_state": {"method": "r²SCAN", "program": "dft", "energy_above_hull_meV_per_atom": 41, "magnetic_order": "none"}, "notes_on_the_results": {"notes": ["The free electrons' plasma energy is 5.21 eV (6.4 along b, 4.8 at 4° from c and 4.2 nearly perpendicular to the bc plane). The plasmon is given for light polarised in the direction in which the crystal conducts best. That polarisation's ε₁ first rises through zero at 7.17 eV, but with an ε₂ of 3.5 that is too damped to count as a plasmon. With such a loss a zero counts only if its width is under a fifth of its energy, and this one's width is more than that energy. The lowest zero that is sharp, or has little loss, is the plasmon at 22.47 eV.", "For light polarised in the direction in which the crystal conducts best, the ε₂ of the transitions between bands is already over 1 at 0.3 eV, the lowest energy that is looked at, so no onset is given. A clear window, in which it stays under 1 just above the plasmon, is looked for only where the plasmon lies under 5 eV.", "At 633 nm, depending on the polarisation, the reflectance runs from 60 to 66%, a contrast of 6 points.", "The absorption of a small sphere of it in water has no strong, clear peak between 0.5 and 5 eV, but rises to 93 μm² per μm³ by 5 eV. The sphere's plasmon needs ε₁ near −3.5 and a small ε₂.", "From 5.76 eV to 7.17 eV, ε₁ is negative for one polarisation and positive for another. But to count as hyperbolic it has to be larger in size than ε₂ in both, and no such range is 0.05 eV wide. Within that stretch it comes nearest at 5.87 eV, where ε is −0.13 + 3.9i nearly perpendicular to the bc plane and 0.14 + 4.3i at 6° from c."]}, "run_times": {"this_property": ["r²SCAN single point with independent-particle optics (11 atoms, 400 k-points, 184 bands, k·p interpolation between the k-points): 47 s on 16 vCPUs (AMD EPYC)."]}}